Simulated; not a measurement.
{"formula": "CoRu7", "space_group": "P-6m2", "property": "Mössbauer parameters", "of": {"nucleus": "99Ru"}, "method": {"name": "r²SCAN", "program": "dft", "known_error": "In our tests its isomer shifts missed 11 measured ones by 0.06 mm/s on average, of a range of 1.9."}, "notes": ["The parameters are for atoms at rest. Velocities are for the γ ray of 89.4 keV. The coupling is eQVzz, for the excited level's tabulated quadrupole moment Q of +231 mb (Stone, IAEA, INDC(NDS)-0833, 2021). A site's number counts its element's sites in the structure's order.", "The hyperfine field rests on the calculated magnetic order, leaves out its orbital and dipolar parts, which can be as large, and isn't given as a value. In our tests on two oxides, with parallel spins, it was 0.9 and 2.9 times the measured one.", "The isomer shift is against Ru metal, from the density at the nucleus by a straight line that is fitted to the measured shifts of 11 sites. Four of those are complex ions, which we calculated in salts of our own choice. We haven't compared this nucleus's calculated couplings with measured ones.", "The gradients are those of the magnetic state, whose order, uneven filling of the orbitals or slight distortion can give a site a gradient or an asymmetry that the structure's symmetry forbids.", "A range runs over a site's atoms, which the magnetic state makes differ.", "The remaining notes are on the crystal's structure and ground state.", "r²SCAN puts the magnetic metals Cr, Fe and Co too low in energy beside many of their compounds, so one that has been made can seem unstable, most of all where that element is among its competing phases.", "r²SCAN can give a metal moments that are too large, or that the real one lacks, and can choose the wrong order."], "caution": "The crystal's structure or ground state is in some doubt; see the notes after the results.", "values": {"sites": {"Ru1": {"isomer_shift_mm_per_s": 0.09, "quadrupole_coupling_mm_per_s": -0.04, "Vzz_1e21_V_per_m2": -0.51, "asymmetry": 0.05, "Vzz_axis": "along c", "contact_hyperfine_field_T": null}, "Ru2": {"isomer_shift_mm_per_s": 0.03, "quadrupole_coupling_mm_per_s": {"from": 0.1, "to": 0.13}, "Vzz_1e21_V_per_m2": {"from": 1.33, "to": 1.74}, "asymmetry": {"from": 0.55, "to": 0.8}, "Vzz_axis": "at right angles to c (towards a neighbouring Co)", "contact_hyperfine_field_T": null}, "Ru3": {"isomer_shift_mm_per_s": 0.04, "quadrupole_coupling_mm_per_s": -0.08, "Vzz_1e21_V_per_m2": {"from": -1.16, "to": -0.97}, "asymmetry": {"from": 0.07, "to": 0.22}, "Vzz_axis": "at right angles to c (towards a neighbouring Ru)", "contact_hyperfine_field_T": null}}, "mean_isomer_shift_mm_per_s": 0.04}, "structure": {"cell": {"a": 5.368, "c": 4.224}, "sites": [["Co", "1a", 0, 0, 0], ["Ru", "1d", "1/3", "2/3", 0.5], ["Ru", "3j", 0.5001, 0.4999, 0], ["Ru", "3k", 0.838, 0.162, 0.5]], "relaxed_in": "r²SCAN", "starting_structure": "an ordered model of a disordered alloy, made by putting other elements into a structure from the Materials Project or the Crystallography Open Database and relaxing it with the learned potential PET-OMat"}, "ground_state": {"method": "r²SCAN", "program": "dft", "energy_above_hull_meV_per_atom": 77, "magnetic_order": "antiferromagnetic"}, "notes_on_the_results": {"notes": ["At Ru1, a coarser mesh of k-points changes the quadrupole coupling by 0.01 mm/s.", "At Ru1 the calculation gives a contact hyperfine field of size 0.6 T.", "At Ru2, a coarser mesh of k-points changes the quadrupole coupling by 0.01 mm/s.", "At Ru2 the calculation gives a contact hyperfine field of size 1.2 to 2.6 T.", "At Ru3, a coarser mesh of k-points changes the quadrupole coupling by 0.01 mm/s.", "At Ru3 the calculation gives a contact hyperfine field of size 3.2 to 3.8 T.", "By Löwdin's projections, Ru1's d orbitals hold 7.18 electrons, and dxy + dx²−y² − (dxz + dyz)/2 − dz² is +0.03, with z along the axis of Vzz; Ru2's d orbitals hold 7.20 electrons, and dxy + dx²−y² − (dxz + dyz)/2 − dz² is −0.05, with z along the axis of Vzz; Ru3's d orbitals hold 7.21 electrons, and dxy + dx²−y² − (dxz + dyz)/2 − dz² is 0.00, with z along the axis of Vzz. These counts move charge from anions to cations, so they compare only between sites with like neighbours, and to about 0.03 electron. A positive imbalance makes Vzz more positive, but uneven p orbitals, which aren't counted, often outweigh it.", "The remaining notes are on the crystal's structure and ground state.", "A non-collinear magnetic order, of which none was calculated, is likely to be lower."]}, "run_times": {"this_property": ["r²SCAN single point with electric field gradients, 2 runs (16 atoms, spin-polarised): 67 s (432 k-points) and 3.1 min (880 k-points) on 16 vCPUs.", "r²SCAN single point (16 atoms, 432 k-points, spin-polarised): 67 s on 16 vCPUs (AMD EPYC).", "Together these used 86 vCPU-minutes."]}}